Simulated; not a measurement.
{"formula": "Sr2H3I", "space_group": "P-3m1", "property": "lattice thermal conductivity", "of": {"temperature_K": 300}, "method": {"name": "the phonons' Boltzmann equation with three-phonon, four-phonon and isotope scattering, and wave-like tunnelling between branches, on forces from r²SCAN", "program": "The DFT code, phono3py 4.13 and FourPhonon 1.3, with our own scripts for the force constants", "known_error": "In our test of r²SCAN near 300 K on 7 crystals with such strongly damped phonons, it was typically a factor of 1.4 from the measured value, and mostly too low. None of those was a metal or a magnet, or held hydrogen."}, "notes": ["The crystal is taken as perfectly ordered, and any mixing of its elements on one kind of site, as in a solid solution, would usually lower the conductivity, and greatly if their masses differ widely.", "The conductivity is a mean over directions, for the perfect lattice as it is at 0 K, whether or not that survives to this temperature.", "The force constants were fitted to the forces in 124 randomly displaced supercells, with Born charges found by perturbation theory with r²SCAN.", "The strongest bonds set the cubic forces' share, which says little of a loosely held atom.", "The carriers' medians are weighted by the heat that each mode carries, and that of the free path needn't be the product of the other two. These medians follow whichever modes still carry the heat, so more scattering can raise them.", "Branches are counted from the lowest at each wavevector.", "The phonons' mesh has 2,025 wavevectors, and a listed mode's share of the heat is that of all its equivalent wavevectors together. The modes nearest Γ also stand for the longer waves that the mesh misses, so their shares, and those of the lowest frequencies, depend on the mesh. The four-phonon rates are sampled at random, so the lifetime and share of a mode that is scattered mostly that way can be far off.", "Tunnelling between branches is in the conductivity, and is left out of the shares of the heat and of the medians.", "Hydrogen's zero-point motion is large, and its effect on the force constants is left out. In our test, r²SCAN gave LiH 1.5 times its measured conductivity, and NaH 3 times a pressed pellet's.", "Wavevectors q are in the reciprocal axes of the conventional cell.", "The values leave out spin–orbit coupling.", "The remaining notes are on the crystal's structure and ground state.", "The gap in r²SCAN is typically 20 to 30% too narrow, by our tests."], "caution": "Some of these results are doubtful; see the notes after them.", "structure": {"cell": {"a": 4.237, "c": 7.672}, "sites": [["Sr", "2d", "1/3", "2/3", 0.1785], ["H", "1a", 0, 0, 0], ["H", "2d", "1/3", "2/3", 0.8568], ["I", "1b", 0, 0, 0.5]], "relaxed_in": "r²SCAN", "starting_structure": "a calculated one from the Materials Project"}, "values": {"conductivity_W_per_m_K": 2.0, "conductivity_by_axis_W_per_m_K": {"a": 2.0, "b": 2.0, "c": 2.0}, "isotopically_pure_conductivity_W_per_m_K": 2.0, "conductivity_in_100_nm_grains_W_per_m_K": 1.7, "conductivity_by_axis_within_one_100_nm_grain_W_per_m_K": {"a": 1.8, "b": 1.8, "c": 1.6}, "frequency_below_which_heat_is_carried_in_100_nm_grains_cm-1": {"50%": 61, "90%": 119}, "percent_of_heat_by_the_lowest_three_branches_in_100_nm_grains": 62, "lattice_thermal_diffusivity_mm2_per_s": 1.4, "isochoric_heat_capacity_MJ_per_m3_K": 1.4, "heat_carriers": {"median_free_path_nm": 10, "median_speed_km_per_s": 2.0, "median_lifetime_ps": 5.6, "percent_of_heat_capacity_that_carries_half_the_heat": 3.9}, "frequency_below_which_heat_is_carried_cm-1": {"50%": 57, "90%": 115}, "percent_of_heat_by_frequency_cm-1": {"0 to 20": 9, "20 to 40": 17, "40 to 60": 27, "60 to 80": 23, "80 to 100": 7, "100 to 120": 8, "120 to 140": 2, "140 to 160": 1, "160 to 180": 0, "over 180": 5}, "percent_of_heat_by_branch": {"1": 19, "2": 23, "3": 24, "4": 8, "5": 7, "6": 3, "7 to 18": 16}, "modes_that_carry_the_most_heat": [{"branch": 3, "at": "q = (0, 0, 1/9)", "equivalent_wavevectors": 2, "frequency_cm-1": 19, "speed_km_per_s": 3.9, "lifetime_ps": 54, "percent_of_heat": 2.5}, {"branch": 3, "at": "q = (1/15, 0, 0)", "equivalent_wavevectors": 6, "frequency_cm-1": 24, "speed_km_per_s": 4.0, "lifetime_ps": 14, "percent_of_heat": 2.5}, {"branch": 2, "at": "q = (1/15, 0, 1/9)", "equivalent_wavevectors": 6, "frequency_cm-1": 18, "speed_km_per_s": 2.5, "lifetime_ps": 37, "percent_of_heat": 2.0}, {"branch": 3, "at": "q = (1/15, 1/15, 1/9)", "equivalent_wavevectors": 12, "frequency_cm-1": 44, "speed_km_per_s": 3.5, "lifetime_ps": 7.5, "percent_of_heat": 1.3}, {"branch": 3, "at": "q = (0, 1/15, 1/9)", "equivalent_wavevectors": 6, "frequency_cm-1": 27, "speed_km_per_s": 3.4, "lifetime_ps": 11, "percent_of_heat": 1.2}, {"branch": 1, "at": "q = (1/15, 0, 0)", "equivalent_wavevectors": 6, "frequency_cm-1": 14, "speed_km_per_s": 2.3, "lifetime_ps": 19, "percent_of_heat": 1.2}, {"branch": 1, "at": "q = (0, 1/15, 1/9)", "equivalent_wavevectors": 6, "frequency_cm-1": 20, "speed_km_per_s": 2.6, "lifetime_ps": 19, "percent_of_heat": 1.1}, {"branch": 3, "at": "q = (1/15, 0, 1/9)", "equivalent_wavevectors": 6, "frequency_cm-1": 32, "speed_km_per_s": 4.0, "lifetime_ps": 8.0, "percent_of_heat": 1.1}], "heat_capacity_weighted_anharmonic_linewidth_percent_of_frequency": 5.1, "cubic_forces_at_classical_thermal_displacements_percent_of_harmonic": 19, "four_phonon_percent_of_heat_carrying_phonons_scattering": 18, "tunnelling_percent_of_conductivity": 10}, "ground_state": {"method": "r²SCAN", "program": "dft", "energy_above_hull_meV_per_atom": 2, "magnetic_order": "none"}, "notes_on_the_results": {"notes": ["The conductivity would be 27% higher without four-phonon scattering, and 1% lower in the relaxation-time approximation.", "Our own correction for the longest sound waves, which phono3py's mesh samples poorly, gives 6% of the conductivity.", "The grains' walls are taken to scatter every phonon. The conductivity in grains includes 0.20 W/(m K) of tunnelling, which was calculated again with the walls' scattering added to the modes' widths. The values by axis within one grain include tunnelling.", "Tunnelling isn't calculated again for the mean values without four-phonon scattering and with one isotope of each element, but is held at 0.21 W/(m K).", "By the fitted force constants, the lowest optical mode at Γ is 73 cm⁻¹, moving the atoms mostly perpendicular to c, with 58% of its kinetic energy on I and 41% on Sr; and the lowest mode of the waves that double the cell, at A, is 46 cm⁻¹, moving the atoms mostly perpendicular to c, with 87% of its kinetic energy on I and 12% on Sr. A mode can be low because its atoms are heavy, so these shares needn't show which atom is held most loosely.", "At 300 K its phonons are strongly damped. Heat then also shifts their frequencies, which is left out, and can change the value by a third or more.", "A separate calculation of its harmonic spectrum, by frozen waves, found no imaginary mode at its own wavevectors."]}, "run_times": {"this_property": ["Drawing of randomly displaced supercells: 1 s on 4 vCPUs (AMD EPYC).", "r²SCAN single point, 128 runs: from 4 s (18 atoms, 2×2×2 k-mesh) to 18 s (30 atoms, 12 k-points) on 4 vCPUs (AMD EPYC), summing to 22 min.", "r²SCAN DFPT permittivity and Born charges with their ground state (6 atoms, 81 k-points, 300-point k-mesh for the density and further k-points of its own for the field's response): 23 s on 4 vCPUs (AMD EPYC).", "phono3py and FourPhonon, phonon Boltzmann transport with three-phonon scattering and randomly sampled four-phonon processes, after a fit of force constants to given forces (6 atoms, 2,025 three-phonon q-points): 1.9 min on 16 vCPUs (AMD EPYC).", "Together these used 2.0 vCPU-hours."]}}